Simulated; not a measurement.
{"formula": "FeNi2InN", "space_group": "P4/mmm", "property": "orbital make-up of the electronic states", "method": {"name": "r²SCAN, with Löwdin's projections of the states", "program": "our DFT code", "known_error": "In our tests on 61 crystals, our DFT code and VASP agreed within 0.05 eV on a centre and 1 point on a share nine times in ten, but another choice of orbitals often changes a share by 10 to 60% of itself, and typically moves a centre by 0.1 eV, or by 0.3 for an early metal's d and 0.7 for a metal's p."}, "notes": ["Our DFT code projects the states on free atoms' orbitals, made orthogonal by Löwdin's method, and our own script averages over energy, so counts and shares are approximate.", "A shell's centre is the mean energy of the middle 80% of its filled states, over all its element's atoms, and its marks are the means around their 10% and 90% points. Its count includes its share of the bonds, so a formally empty shell has one too.", "What a shell has below the lowest energy that is counted, as in the 2s bands of N, O and F, is left out, so its count can be short.", "Energies are from the Fermi level, and states are counted down to −12 eV, or −17 for In 5s. A shell may have gaps between its marks, so its centre is a mean and needn't be a level. Weight in a distant band can pull a mark far out, and the centre too.", "Densities of states are of both spins, and are converged to about 5%, except beside narrow peaks and in dips. Those at the Fermi level are averaged over about 0.1 eV, so beside a steep edge they take in its tail.", "The rest of the states lies in shells that aren't named, such as most elements' outer s, or in no orbital, as between the atoms. Most metals' empty p shells aren't projected on, so their neighbours' counts and shares take in part of that weight.", "These states are calculated without spin–orbit coupling, which would split In 5p.", "The remaining notes are on the crystal's structure and ground state.", "r²SCAN can give a metal moments that are too large, or that the real one lacks, and can choose the wrong order."], "values": {"filled_shells": {"Fe 3d": {"electrons_per_atom": 6.7, "centre_eV": -2.83, "lower_mark_eV": -5.7, "upper_mark_eV": -0.7}, "Ni 3d": {"electrons_per_atom": 8.8, "centre_eV": -2.14, "lower_mark_eV": -4.5, "upper_mark_eV": -0.9}, "In 5s": {"electrons_per_atom": 1.3, "centre_eV": -7.27, "lower_mark_eV": -9.1, "upper_mark_eV": -3.9}, "In 5p": {"electrons_per_atom": 2.4, "centre_eV": -4.01, "lower_mark_eV": -7.6, "upper_mark_eV": -1.6}, "N 2p": {"electrons_per_atom": 4.3, "centre_eV": -6.55, "lower_mark_eV": -8.4, "upper_mark_eV": -2.8}}, "states_at_the_fermi_level_per_eV_per_atom": 0.2, "mean_states_per_eV_per_atom_in_ranges_from_the_fermi_level": {"−1.5 to 0 eV": 0.91, "−0.3 to 0 eV": 0.24, "0 to 0.3 eV": 0.21, "0 to 1.5 eV": 0.48}, "shares_at_the_fermi_level_percent": {"Ni 3d": 41, "Fe 3d": 35, "N 2p": 8, "In 5p": 6, "In 5s": 4, "the rest": 7}, "states_at_the_fermi_level_per_eV_per_atom_of_its_element": {"Fe 3d": 0.36, "Ni 3d": 0.21, "In 5s": 0.041, "In 5p": 0.062, "N 2p": 0.077}}, "structure": {"cell": {"a": 3.877, "c": 3.838}, "sites": [["Fe", "1a", 0, 0, 0], ["Ni", "2e", 0, 0.5, 0.5], ["In", "1c", 0.5, 0.5, 0], ["N", "1b", 0, 0, 0.5]], "relaxed_in": "r²SCAN", "starting_structure": "a calculated one from the Alexandria database"}, "ground_state": {"method": "r²SCAN", "program": "our DFT code", "energy_above_hull_meV_per_atom": 49, "magnetic_order": "ferromagnetic"}, "notes_on_the_results": {"notes": ["Within 1.5 eV of the Fermi level the density of states, per eV and atom and averaged over about 0.1 eV, is highest (1.78) at the lower end of that range. Within 1.5 eV of the Fermi level it is lowest (0.19) at +0.05 eV."]}, "run_times": {"this_property": ["Our DFT code, r²SCAN single point with density of states (5 atoms, 9×9×9 k-mesh, 17×17×17 k-mesh for the density of states, spin-polarised): 17 s on 16 vCPUs (AMD EPYC)."]}}